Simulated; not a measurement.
{"formula": "Cu3CrF8", "space_group": "C2", "property": "relaxed structure and formation energy", "method": {"name": "r²SCAN+U (U = 1 eV on Cr)", "program": "dft", "known_error": "On oxides and halides with a U in our tests, it missed measured formation enthalpies by 0.03 eV per atom and volumes by 1% on average. Its competing phases and elements may have used any of our builds. Put on one zero, their energies agreed within 0.13 meV per atom in nine of ten, but about one magnetic run in fifty ended in another state."}, "notes": ["A learned potential took the relaxation's first steps, and DFT finished it. No distortion of lower symmetry was looked for, except any that an order of spins or orbitals brings, so the crystal may be unstable against one.", "The hull is built from a list of measured and predicted phases of these elements, in the same method. Most of those were relaxed by a learned potential and then loosely by DFT, which in a few left the potential's cell as it was.", "The energies of the metals with a U, and of O₂, F₂ and Cl₂, each have a shift that is fitted to measured formation enthalpies.", "In our tests on fluorides of Cr and Co, the method favoured the metal's higher valence by about 0.2 eV per metal atom, which bears on the energy above the hull.", "A label such as Cu1 counts that element's sites, in the structure's order.", "The formation energy is relative to fcc Cu, Cr's fitted energy and F₂'s fitted energy.", "Our list of phases has no other structure of this formula, so none was compared.", "r²SCAN+U can choose the wrong magnetic order, or give one to a crystal that really has none.", "With a U, an order of the d orbitals can distort a crystal far more than it really does."], "caution": "Some of these results are doubtful; see the notes after them.", "structure": {"cell": {"a": 5.27, "b": 9.763, "c": 6.035, "beta": 93.07}, "sites": [["Cu", "2a", 0, 0, 0], ["Cu", "4c", 0.2415, 0.2507, 0.7566], ["Cr", "2b", 0, 0.9875, 0.5], ["F", "2a", 0, 0.1974, 0], ["F", "2a", 0, 0.7995, 0], ["F", "2b", 0, 0.1877, 0.5], ["F", "2b", 0, 0.7913, 0.5], ["F", "4c", 0.2253, 0.003, 0.7585], ["F", "4c", 0.235, 0.4741, 0.6978]], "relaxed_in": "r²SCAN+U (U = 1 eV on Cr)", "before_relaxation": {"source": "a calculated one from the Alexandria database", "space_group": "C222", "cell": {"a": 5.46, "b": 9.556, "c": 6.224}, "sites": [["Cu", "2a", 0, 0, 0], ["Cu", "4k", 0.25, 0.25, 0.7565], ["Cr", "2d", 0, 0, 0.5], ["F", "4g", 0, 0.2032, 0], ["F", "4h", 0, 0.2056, 0.5], ["F", "8l", 0.2411, 0.0199, 0.7275]]}}, "values": {"formation_energy_eV_per_atom": -2.071, "energy_above_hull_meV_per_atom": 98, "band_gap_eV": 0.0, "states_at_fermi_level_per_eV_per_atom": 0.2, "unenhanced_sommerfeld_coefficient_mJ_per_K2_per_mol_of_atoms": 0.48, "density_g_per_cm3": 4.23, "volume_Å3_per_atom": 12.92, "magnetic_order": "ferrimagnetic", "kind_of_order_is_decided_in_this_method": true, "net_moment_μB_per_formula_unit": 1.0, "dimensions_of_bonding": 3, "is_polar": true, "nearest_neighbours_Å": {"Cr–F": 1.89, "Cu–F": 1.93}, "neighbours": {"Cu1": "6 F (3 at 1.93, 1 at 1.96 and 2 at 2.25 Å) [CuF₆ octahedron, uneven bonds, angles 77 to 104°]", "Cu2": "6 F at 2.01 to 2.42 Å [CuF₆ octahedron, uneven bonds, angles 71 to 111°]", "Cr": "6 F (2 at 1.89, 3 at 1.92 and 1 at 1.95 Å) [CrF₆ octahedron, angles 85 to 95°]", "F1": "3 Cu (1 at 1.93 and 2 at 2.06 Å)", "F2": "3 Cu (1 at 1.96 and 2 at 2.01 Å)", "F3, F4 and F6": "1 Cr at 1.89 to 1.95 Å and 2 Cu at 2.05 to 2.25 Å", "F5": "1 Cr at 1.92 Å and 2 Cu at 1.93 and 2.42 Å"}, "shortest_distances_of_other_pairs_Å": {"Cu–Cr": 3.02, "Cu–Cu": 3.12}, "lowest_mixture_of_other_formulas": [{"formula": "CuF2", "space_group": "P2_1/c", "share_of_atoms": 0.625, "formation_energy_eV_per_atom": -1.847, "structure_is_from": "the Materials Project"}, {"formula": "CrF3", "space_group": "R-3c", "share_of_atoms": 0.333, "formation_energy_eV_per_atom": -3.044, "structure_is_from": "the Materials Project"}, {"formula": "Cu", "share_of_atoms": 0.042}], "energy_above_that_mixture_meV_per_atom": 98}, "notes_on_the_results": {"notes": ["The states at the Fermi level are averaged over about 0.1 eV. Its bands overlap so little that this average may be what gives it most of them, so they and the Sommerfeld coefficient are only rough.", "In a separate calculation of its elastic constants at 0 K, a strain lowered the structure's energy, so it came out mechanically unstable. These values are for it undistorted.", "The crystal's relaxation began in space group C222 with 12 atoms in the primitive cell, and didn't keep that symmetry.", "Through its 6 F, Cu1 shares edges with 4 Cu and 2 Cr. Through its 6 F, Cu2 shares edges with 2 Cu and 2 Cr, and corners with 4 Cu (Cu–F–Cu 145 to 159°). Through its 6 F, Cr shares edges with 6 Cu.", "Occupations of the d shells' natural orbitals, out of 1 for each spin, with U = 1 eV on Cr: Cr, majority 0.98, 0.97 × 2, 0.26, 0.24 and minority 0.21, 0.19, 0.09 × 2, 0.08.", "The electrons with a U may settle in several states, and this is the lowest that a search found in this cell. The orbitals with a U have less symmetry than the starting structure, and the atoms were free to follow.", "It has no gap, as the valence and conduction bands overlap, by at least 0.04 eV.", "The crystal comes out as a metal with its U, which suits insulators: a U favours moments, and an order of charges or orbitals that would open a gap can be missed."]}, "run_times": {"relaxation_and_ground_state": ["The learned potential PET-OMat, first guess at the structure, which DFT may not use (12 atoms): 9 s on 4 vCPUs (AMD EPYC).", "r²SCAN+U single point, 19 runs: from 14 s (12 atoms, 144 k-points, light settings) to 30 s (12 atoms, 120 k-points, spin-polarised, light settings) on 4 vCPUs (AMD EPYC), summing to 7.1 min.", "r²SCAN+U single point, 30 runs (spin-polarised): from 12 s (12 atoms, 180 k-points, light settings) to 97 s (24 atoms, 288 k-points) on 16 vCPUs (AMD EPYC), summing to 16 min.", "r²SCAN+U search for the lowest filling of the orbitals, 3 runs (spin-polarised, light settings): from 27 s (24 atoms, 8 k-points) to 45 s (12 atoms, 3×3×3 k-mesh) on 4 vCPUs (AMD EPYC), summing to 1.7 min.", "r²SCAN+U relaxation, 7 runs (spin-polarised): from 24 s (12 atoms, 240 k-points, 5 steps) to 96 s (24 atoms, 120 k-points, 10 steps) on 16 vCPUs (AMD EPYC), summing to 7.1 min.", "r²SCAN+U single point with band energies, 3 runs (12 atoms, 600 k-points, spin-polarised): from 36 s (bands at 34 k-points) to 60 s (bands at 414 k-points) on 16 vCPUs (AMD EPYC), summing to 2.3 min.", "Together these used 7.2 vCPU-hours."]}}